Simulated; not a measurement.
{"formula": "TiAu", "space_group": "P4/nmm", "property": "relaxed structure and ground state", "method": {"name": "r²SCAN", "program": "VASP 6.6.1", "in_general": "The crystal is relaxed with density functional theory in VASP, a plane-wave PAW code, using r²SCAN, a meta-GGA functional, with spin. DFT starts from a learned potential's guess (PET-MAD or PET-OMat) where that lies near the starting structure, and from the starting structure too where the guess goes far. A few collinear magnetic orders are tried wherever a moment survives, and the relaxation keeps the starting symmetry unless such an order lowers it. All this is at 0 K, for perfectly ordered crystals, without zero-point energy, spin–orbit coupling, a Hubbard U or long-range dispersion forces. VASP gives the energies, forces and stresses, and our own optimiser moves the atoms and the cell, with the stress corrected for the finite cutoff."}, "structure": {"origin_choice": 2, "cell": {"a": 3.327, "c": 6.083}, "sites": [["Ti", "2c", 0.25, 0.25, 0.136], ["Au", "2c", 0.25, 0.25, 0.6397]], "relaxed_in": "r²SCAN", "starting_structure": "a calculated one from the Materials Project", "before_relaxation": {"space_group": "P4/nmm", "origin_choice": 2, "cell": {"a": 3.322, "c": 6.103}, "sites": [["Ti", "2c", 0.25, 0.25, 0.1355], ["Au", "2c", 0.25, 0.25, 0.6397]]}}, "values": {"volume_Å3_per_atom": 16.83, "density_g_per_cm3": 12.08, "formation_energy_eV_per_atom": -0.47, "cohesive_energy_eV_per_atom": 4.5, "band_gap_eV": 0.0, "magnetic_order": "none"}, "notes_on_the_results": {"notes": ["Relaxed TiAu: space group P4/nmm, 4 atoms in the primitive cell, 16.83 Å³ per atom, 12.08 g/cm³", "Neighbours: Ti has 6 Au (4 at 2.72, 1 at 3.02 and 1 at 3.06 Å) and 8 Ti (4 at 2.88 and 4 at 3.33 Å). Au has 6 Ti (4 at 2.72, 1 at 3.02 and 1 at 3.06 Å) and 4 Au at 2.90 Å.", "Formation energy: −0.470 eV per atom, from ω-Ti (space group P6/mmm, lower in r²SCAN than its usual form) and fcc Au (space group Fm-3m).", "Cohesive energy: 4.50 eV per atom, from free atoms. The elements' own are Ti 4.67, Au 3.39.", "Magnetism: no moments. No lower state came from starting with parallel spins.", "Band gap (r²SCAN): none, so it is a metal. The density of states at the Fermi level, averaged over about 0.1 eV, is 0.50 per eV per atom."]}, "run_times": {"this_calculation": ["VASP, r²SCAN single point, 3 runs (4 atoms, light settings): from 47 s (64 k-points, spin-polarised) to 95 s (384 k-points, spin-polarised) on 4 vCPUs (AMD EPYC), summing to 3.2 min.", "The learned potential PET-OMat, finite-difference Hessian to precondition DFT's relaxation, 2 runs (4 atoms): 9 to 10 s each on 4 vCPUs (AMD EPYC).", "VASP, r²SCAN relaxation (4 atoms, 294 k-points, 3 steps): 1.9 min on 4 vCPUs (AMD EPYC).", "VASP, r²SCAN relaxation (4 atoms, 1,536 k-points, 2 steps): 98 s on 16 vCPUs (AMD EPYC).", "VASP, r²SCAN single point with band energies (4 atoms, 648 k-points, bands at 165 k-points): 2.3 min on 4 vCPUs (AMD EPYC).", "Together these used 57 vCPU-minutes."]}}